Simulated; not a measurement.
{"formula": "AuTi4N2S", "space_group": "P-6m2", "property": "optical response and colour of a metal", "method": {"name": "r²SCAN", "program": "dft", "known_error": "In our tests on 21 metals, its reflectance near 633 nm missed the measured one by 4 percentage points in the median, but by 19 to 28 in copper, TiN and AuAl₂, and in an earlier test by 38 in VN."}, "notes": ["The spectrum is that of independent particles, without local fields or spin–orbit coupling. The free electrons' damping isn't calculated, but taken as 0.1 eV. The transitions between bands are smeared by 0.1 eV, and their lifetimes, which would smooth peaks and dips, are left out.", "A reflectance is a flat surface's at normal incidence, and the colour is that of its mirror reflection in daylight. They and ε are means over polarisations. The film is free-standing and has that mean ε, and the sunlight is AM1.5G. The sphere is far smaller than the wavelength, and a value for a range is a mean over photon energy.", "The lowest plasmon is taken as the first energy at which ε₁ rises through zero with an ε₂ under 2, or under 5 if that zero is sharp. The strongest peak of energy loss can lie far higher. Over 8 eV ε₁ often grazes zero, so the plasmon can be many eV wide, and another zero could have counted. Its energy hasn't been tested against measurement."], "values": {"unscreened_plasma_energy_of_free_electrons_eV": 3.78, "least_unscreened_plasma_energy_over_polarisations_eV": 2.59, "polarisation_of_plasmon_and_onset": "across c", "lowest_plasmon_eV": 15.51, "interband_onset_eV": null, "reflectance_percent": {"450 nm": 50, "550 nm": 53, "633 nm": 57, "650 nm": 56}, "permittivity_at_633_nm": {"ε1": -3.5, "ε2": 21}, "interband_ε2": {"0.5 eV": 38, "0.75 eV": 65, "1 eV": 44, "1.25 eV": 35, "1.5 eV": 28, "2 eV": 20, "3 eV": 10, "5 eV": 9.9}, "plasmonic_quality_−ε1/ε2_at_633_nm": 0.16, "colour_CIELAB": {"L*": 79, "a*": 0, "b*": 4, "C*": 4}, "sunlight_absorbed_by_an_opaque_piece_percent": 40, "daylight_through_a_10_nm_film_percent": 25, "width_of_hyperbolic_range_eV": 0.0, "absorption_of_a_small_sphere_in_water_um2_per_um3": {"400 to 700 nm": 18, "700 to 1350 nm": 4.9}, "mean_interband_ε2_from_800_to_2500_nm": 44}, "structure": {"cell": {"a": 3.107, "c": 12.183}, "sites": [["Au", "1a", 0, 0, 0], ["Ti", "2g", 0, 0, 0.3605], ["Ti", "2h", "1/3", "2/3", 0.1801], ["N", "2i", "2/3", "1/3", 0.2669], ["S", "1d", "1/3", "2/3", 0.5]], "relaxed_in": "r²SCAN", "starting_structure": "a calculated one from the Open Quantum Materials Database"}, "ground_state": {"method": "r²SCAN", "program": "dft", "energy_above_hull_meV_per_atom": 53, "magnetic_order": "none"}, "notes_on_the_results": {"notes": ["The free electrons' plasma energy is 3.78 eV (4.3 across c and 2.6 along c). The plasmon is given for light polarised across c, where the crystal conducts best. That polarisation's ε₁ first rises through zero at 0.62 eV, but with an ε₂ of 58 that is too damped to count as a plasmon. The lowest zero that is sharp, or has little loss, is the plasmon at 15.51 eV.", "Up to 8 eV, the mean ε₂ of the transitions between bands has local peaks of 65 at 0.8 eV and 9.9 at 5.0 eV. For light polarised across c, the ε₂ of the transitions between bands is already over 1 at 0.3 eV, the lowest energy that is looked at, so no onset is given. A clear window, in which it stays under 1 just above the plasmon, is looked for only where the plasmon lies under 5 eV.", "At 633 nm, by axis, ε is −5.5 + 24i across c and 0.58 + 15i along c. Depending on the polarisation, it reflects 61% across c and 48% along c, a contrast of 13 points.", "Between 0.5 and 5 eV, a small sphere of it in water absorbs with its most prominent peak at 3.66 eV, where its cross-section for each volume is 56 μm² per μm³ and ε is −1.6 + 5.5i for the polarisation that absorbs most. The sphere's plasmon needs ε₁ near −3.5 and a small ε₂.", "From 1.93 eV to 3.40 eV, ε₁ is negative for one polarisation and positive for another, and that is the widest of several such stretches. But to count as hyperbolic it has to be larger in size than ε₂ in both, and no such range is 0.05 eV wide. Within that stretch it comes nearest at 3.04 eV, where ε is −4.3 + 9.2i across c and 3.9 + 12i along c."]}, "run_times": {"this_property": ["r²SCAN single point with independent-particle optics (8 atoms, 784 k-points, 97 bands, k·p interpolation between the k-points): 69 s on 4 vCPUs (AMD EPYC)."]}}